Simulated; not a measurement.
{"formula": "C8H16N2O6", "space_group": "P2_1/c", "property": "orbital make-up of the electronic states", "method": {"name": "r²SCAN+rVV10, with Löwdin's projections of the states", "program": "our DFT code", "known_error": "In our tests on 61 crystals, our DFT code and VASP agreed within 0.05 eV on a centre and 1 point on a share nine times in ten, but another choice of orbitals often changes a share by 10 to 60% of itself, and typically moves a centre by 0.1 eV, or by 0.3 for an early metal's d and 0.7 for a metal's p."}, "notes": ["Our DFT code projects the states on free atoms' orbitals, made orthogonal by Löwdin's method, and our own script averages over energy, so counts and shares are approximate.", "A shell's centre is the mean energy of the middle 80% of its filled states, over all its element's atoms, and its marks are the means around their 10% and 90% points. Its count includes its share of the bonds, so a formally empty shell has one too.", "Energies are from the valence-band top, and states are counted down to −12 eV. A shell may have gaps between its marks, so its centre is a mean and needn't be a level. Weight in a distant band can pull a mark far out, and the centre too.", "The shares of the highest filled and the lowest empty state are means over any states that are degenerate with them. Those within 0.3 eV can differ, since a flatter band nearby can outweigh that state.", "The rest of the states lies in shells that aren't named, such as most elements' outer s, or in no orbital, as between the atoms.", "The remaining notes are on the crystal's structure and ground state.", "In a crystal of molecules, the gap in r²SCAN+rVV10 was typically 35 to 45% narrower than by G₀W₀ in our tests."], "caution": "Some of these results are doubtful; see the notes after them.", "values": {"filled_shells": {"C 2p": {"electrons_per_atom": 2.5, "centre_eV": -6.19, "lower_mark_eV": -9.6, "upper_mark_eV": -3.0}, "H 1s": {"electrons_per_atom": 0.5, "centre_eV": -6.76, "lower_mark_eV": -10.2, "upper_mark_eV": -4.3}, "O 2p": {"electrons_per_atom": 4.8, "centre_eV": -4.22, "lower_mark_eV": -8.0, "upper_mark_eV": -1.2}, "N 2p": {"electrons_per_atom": 3.4, "centre_eV": -7.81, "lower_mark_eV": -10.5, "upper_mark_eV": -4.2}}, "shares_within_0.3_eV_of_the_valence_band_top_percent": {"O 2p": 68, "C 2p": 25, "H 1s": 2, "N 2p": 2, "the rest": 3}, "shares_within_0.3_eV_of_the_conduction_band_bottom_percent": {"C 2p": 66, "O 2p": 29, "H 1s": 1, "the rest": 4}, "shares_of_the_highest_filled_state_percent": {"O 2p": 69, "C 2p": 24, "N 2p": 3, "H 1s": 1, "the rest": 3}, "shares_of_the_lowest_empty_state_percent": {"C 2p": 66, "O 2p": 28, "H 1s": 1, "the rest": 5}}, "structure": {"cell": {"a": 8.348, "b": 6.838, "c": 10.073, "beta": 119.94}, "sites": [["C", "4e", 0.0099, 0.1098, 0.0751], ["C", "4e", 0.1427, 0.5103, 0.5559], ["C", "4e", 0.3314, 0.0553, 0.4969], ["C", "4e", 0.4516, 0.2052, 0.4782], ["H", "4e", 0.1234, 0.6691, 0.2518], ["H", "4e", 0.1308, 0.0323, 0.6907], ["H", "4e", 0.2254, -0.003, 0.3871], ["H", "4e", 0.2628, 0.1199, 0.554], ["H", "4e", 0.3668, 0.1774, 0.9026], ["H", "4e", 0.3639, 0.7188, 0.1009], ["H", "4e", 0.4466, 0.7304, 0.4126], ["H", "4e", 0.4604, 0.0645, 0.2973], ["O", "4e", 0.0211, 0.2402, 0.1665], ["O", "4e", 0.1902, 0.596, 0.2115], ["O", "4e", 0.3155, 0.5256, 0.6229], ["N", "4e", 0.4456, 0.6121, 0.0909]], "relaxed_in": "r²SCAN+rVV10", "starting_structure": "a measured one from the Crystallography Open Database"}, "ground_state": {"method": "r²SCAN+rVV10", "program": "our DFT code", "energy_above_hull_meV_per_atom": 173, "magnetic_order": "none"}, "notes_on_the_results": {"notes": ["What a shell has below the lowest energy that is counted, as in the 2s bands of N, O and F, is left out, so its count can be short. That limit may run through a band here, so the marks and centres of H 1s and N 2p may depend on it."]}, "run_times": {"this_property": ["Our DFT code, r²SCAN+rVV10 single point with density of states (64 atoms, 48 k-points, 392-point k-mesh for the density of states): 2.0 min on 16 vCPUs (Intel Xeon)."]}}